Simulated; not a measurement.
{"formula": "YSc3Ag4", "space_group": "P4/mmm", "property": "Bader charges", "method": {"name": "r²SCAN, with Bader's analysis of the density", "program": "our DFT code", "known_error": "In our tests on over 100 crystals, our DFT code's and VASP's mean charges of an element differed by 0.01 e in the median, and by about 0.3 e at most, in perchlorates, where our DFT code's match a calculation with all the electrons."}, "notes": ["A Bader charge is not an oxidation state: in a salt it's usually smaller, and in an alloy it also counts how the atoms share the space.", "Our own script averages the atoms' charges, and gives any maximum of the density on a bond between two like atoms of a non-metal or metalloid to those atoms.", "Electrons between the atoms, as in an electride, count as an atom's unless the density has a maximum there."], "structure": {"cell": {"a": 3.467, "c": 13.881}, "sites": [["Y", "1a", 0, 0, 0], ["Sc", "1b", 0, 0, 0.5], ["Sc", "2g", 0, 0, 0.258], ["Ag", "2h", 0.5, 0.5, 0.1423], ["Ag", "2h", 0.5, 0.5, 0.3787]], "relaxed_in": "r²SCAN", "starting_structure": "a calculated one from the Alexandria database"}, "values": {"mean_charges_e": {"Y": 1.56, "Sc": 1.55, "Ag": -1.55}, "mean_basin_volumes_Å3": {"Y": 17.1, "Sc": 12.2, "Ag": 28.3}}, "ground_state": {"method": "r²SCAN", "program": "our DFT code", "energy_above_hull_meV_per_atom": 6, "magnetic_order": "none"}, "run_times": {"this_property": ["Our DFT code, r²SCAN single point with Bader charges (8 atoms, 512 k-points): 24 s on 4 vCPUs (AMD EPYC)."]}}